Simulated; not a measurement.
{"formula": "AgZnScF6", "space_group": "P-31c", "property": "shifts of the vibrations at Γ with pressure", "method": {"name": "harmonic modes at Γ, from force constants by perturbation theory in r²SCAN, in cells with 2% less and more volume, with the shape and atoms relaxed", "program": "The DFT code, with our own scripts for the modes and their slopes", "known_error": "In our tests on 14 insulators without moments, half of 62 measured slopes, all under 10 cm⁻¹ per GPa, were met within 0.4, and nine in ten within 1.1."}, "notes": ["A Grüneisen parameter is −d ln ν/d ln V, and a slope is that times the frequency over the bulk modulus, both at zero pressure and 0 K.", "Under 50 cm⁻¹ neither a Grüneisen parameter nor a slope counts as a value, since a small error in the forces can change them much.", "In our tests, two codes' Grüneisen parameters differed by up to 0.15 for lines above 170 cm⁻¹, and mostly by up to 0.4 for those from 90 to 150, and none under 90 was compared. For a line near 90 cm⁻¹ that pressure softens fast, they were −5.9 and −4.4.", "Polar modes are taken at their transverse frequencies.", "The remaining notes are on the crystal's structure and ground state.", "r²SCAN puts Cu's and Ag's filled d levels too high, so such a compound's gap is typically 1 to 2 eV too narrow, and can close."], "structure": {"cell": {"a": 5.444, "c": 10.007}, "sites": [["Ag", "2b", 0, 0, 0], ["Zn", "2c", "1/3", "2/3", 0.25], ["Sc", "2d", "2/3", "1/3", 0.25], ["F", "12i", 0.0014, 0.3727, 0.642]], "relaxed_in": "r²SCAN", "starting_structure": "a calculated one from the Alexandria database"}, "values": {"highest_mode_slope_cm-1_per_GPa": 4.5, "highest_mode_gruneisen_parameter": 0.35, "least_gruneisen_parameter_of_modes_from_50_cm-1": -3.6, "modes": [{"frequency_cm-1": 50, "symmetry": "Eg", "allowed_in": "Raman", "gruneisen_parameter": null, "slope_cm-1_per_GPa": null, "kinetic_energy_and_motion": "F 52%, Zn 29%, Sc 19%"}, {"frequency_cm-1": 69, "symmetry": "A2u", "allowed_in": "infrared", "gruneisen_parameter": -3.6, "slope_cm-1_per_GPa": -5.8, "kinetic_energy_and_motion": "Ag 51%, F 43%"}, {"frequency_cm-1": 72, "symmetry": "Eu", "allowed_in": "infrared", "gruneisen_parameter": 1.6, "slope_cm-1_per_GPa": 2.7, "kinetic_energy_and_motion": "Ag 88%"}, {"frequency_cm-1": 72, "symmetry": "A2g", "allowed_in": "neither Raman nor infrared", "gruneisen_parameter": 2.1, "slope_cm-1_per_GPa": 3.5, "kinetic_energy_and_motion": "F 50%, Zn 42%"}, {"frequency_cm-1": 95, "symmetry": "A1u", "allowed_in": "neither Raman nor infrared", "gruneisen_parameter": -0.2, "slope_cm-1_per_GPa": -0.4, "kinetic_energy_and_motion": "Ag 98%"}, {"frequency_cm-1": 97, "symmetry": "Eu", "allowed_in": "infrared", "gruneisen_parameter": 3.5, "slope_cm-1_per_GPa": 8.0, "kinetic_energy_and_motion": "Ag 64%, F 22%"}, {"frequency_cm-1": 98, "symmetry": "A2g", "allowed_in": "neither Raman nor infrared", "gruneisen_parameter": -1.4, "slope_cm-1_per_GPa": -3.1, "kinetic_energy_and_motion": "Sc 42%, Zn 34%, F 24%"}, {"frequency_cm-1": 101, "symmetry": "Eu", "allowed_in": "infrared", "gruneisen_parameter": -0.2, "slope_cm-1_per_GPa": -0.4, "kinetic_energy_and_motion": "F 84%"}, {"frequency_cm-1": 112, "symmetry": "A2u", "allowed_in": "infrared", "gruneisen_parameter": -0.4, "slope_cm-1_per_GPa": -1.0, "kinetic_energy_and_motion": "Zn 52%, Sc 31%, F 16%"}, {"frequency_cm-1": 118, "symmetry": "Eg", "allowed_in": "Raman", "gruneisen_parameter": 0.7, "slope_cm-1_per_GPa": 1.9, "kinetic_energy_and_motion": "F 98%"}, {"frequency_cm-1": 169, "symmetry": "A1u", "allowed_in": "neither Raman nor infrared", "gruneisen_parameter": -0.3, "slope_cm-1_per_GPa": -1.4, "kinetic_energy_and_motion": "F 98%"}, {"frequency_cm-1": 174, "symmetry": "A2u", "allowed_in": "infrared", "gruneisen_parameter": 1.66, "slope_cm-1_per_GPa": 6.8, "kinetic_energy_and_motion": "F 66%, Ag 16%"}, {"frequency_cm-1": 178, "symmetry": "Eu", "allowed_in": "infrared", "gruneisen_parameter": -0.39, "slope_cm-1_per_GPa": -1.6, "kinetic_energy_and_motion": "F 80%, Zn 16%"}, {"frequency_cm-1": 186, "symmetry": "A2g", "allowed_in": "neither Raman nor infrared", "gruneisen_parameter": 1.61, "slope_cm-1_per_GPa": 7.0, "kinetic_energy_and_motion": "F 83%"}, {"frequency_cm-1": 186, "symmetry": "A1g", "allowed_in": "Raman", "gruneisen_parameter": 0.56, "slope_cm-1_per_GPa": 2.4, "kinetic_energy_and_motion": "F 100%"}, {"frequency_cm-1": 191, "symmetry": "Eg", "allowed_in": "Raman", "gruneisen_parameter": 0.43, "slope_cm-1_per_GPa": 1.9, "kinetic_energy_and_motion": "F 82%, Zn 16%"}, {"frequency_cm-1": 232, "symmetry": "Eg", "allowed_in": "Raman", "gruneisen_parameter": 1.02, "slope_cm-1_per_GPa": 5.5, "kinetic_energy_and_motion": "F 91%; stretches Zn–F"}, {"frequency_cm-1": 247, "symmetry": "Eu", "allowed_in": "infrared", "gruneisen_parameter": 1.27, "slope_cm-1_per_GPa": 7.4, "kinetic_energy_and_motion": "F 84%; stretches Zn–F"}, {"frequency_cm-1": 250, "symmetry": "Eu", "allowed_in": "infrared", "gruneisen_parameter": 0.32, "slope_cm-1_per_GPa": 1.9, "kinetic_energy_and_motion": "F 46%, Zn 29%, Sc 24%"}, {"frequency_cm-1": 250, "symmetry": "Eg", "allowed_in": "Raman", "gruneisen_parameter": 0.33, "slope_cm-1_per_GPa": 1.9, "kinetic_energy_and_motion": "F 42%, Zn 31%, Sc 27%"}, {"frequency_cm-1": 316, "symmetry": "A2u", "allowed_in": "infrared", "gruneisen_parameter": 0.76, "slope_cm-1_per_GPa": 5.6, "kinetic_energy_and_motion": "F 82%, Zn 16%; stretches Zn–F"}, {"frequency_cm-1": 331, "symmetry": "A2g", "allowed_in": "neither Raman nor infrared", "gruneisen_parameter": 0.78, "slope_cm-1_per_GPa": 6.1, "kinetic_energy_and_motion": "F 87%; stretches Zn–F"}, {"frequency_cm-1": 347, "symmetry": "Eg", "allowed_in": "Raman", "gruneisen_parameter": 0.85, "slope_cm-1_per_GPa": 6.9, "kinetic_energy_and_motion": "F 79%; stretches Zn–F"}, {"frequency_cm-1": 350, "symmetry": "Eu", "allowed_in": "infrared", "gruneisen_parameter": 0.85, "slope_cm-1_per_GPa": 7.0, "kinetic_energy_and_motion": "F 76%, Sc 15%; stretches Zn–F"}, {"frequency_cm-1": 359, "symmetry": "Eg", "allowed_in": "Raman", "gruneisen_parameter": 0.53, "slope_cm-1_per_GPa": 4.5, "kinetic_energy_and_motion": "F 99%; stretches Sc–F"}, {"frequency_cm-1": 367, "symmetry": "Eu", "allowed_in": "infrared", "gruneisen_parameter": 0.64, "slope_cm-1_per_GPa": 5.5, "kinetic_energy_and_motion": "F 100%; stretches Sc–F"}, {"frequency_cm-1": 415, "symmetry": "A1g", "allowed_in": "Raman", "gruneisen_parameter": 0.65, "slope_cm-1_per_GPa": 6.4, "kinetic_energy_and_motion": "F 100%; stretches Zn–F"}, {"frequency_cm-1": 415, "symmetry": "A1u", "allowed_in": "neither Raman nor infrared", "gruneisen_parameter": 0.65, "slope_cm-1_per_GPa": 6.4, "kinetic_energy_and_motion": "F 99%; stretches Zn–F"}, {"frequency_cm-1": 436, "symmetry": "A2u", "allowed_in": "infrared", "gruneisen_parameter": 0.28, "slope_cm-1_per_GPa": 2.9, "kinetic_energy_and_motion": "F 58%, Sc 40%; stretches Sc–F"}, {"frequency_cm-1": 454, "symmetry": "Eg", "allowed_in": "Raman", "gruneisen_parameter": 0.64, "slope_cm-1_per_GPa": 6.8, "kinetic_energy_and_motion": "F 58%, Sc 40%; stretches Sc–F"}, {"frequency_cm-1": 459, "symmetry": "Eu", "allowed_in": "infrared", "gruneisen_parameter": 0.66, "slope_cm-1_per_GPa": 7.2, "kinetic_energy_and_motion": "F 62%, Sc 36%; stretches Sc–F"}, {"frequency_cm-1": 487, "symmetry": "A1u", "allowed_in": "neither Raman nor infrared", "gruneisen_parameter": 0.43, "slope_cm-1_per_GPa": 4.9, "kinetic_energy_and_motion": "F 100%; stretches Sc–F"}, {"frequency_cm-1": 487, "symmetry": "A1g", "allowed_in": "Raman", "gruneisen_parameter": 0.45, "slope_cm-1_per_GPa": 5.2, "kinetic_energy_and_motion": "F 100%; stretches Sc–F"}, {"frequency_cm-1": 535, "symmetry": "A2g", "allowed_in": "neither Raman nor infrared", "gruneisen_parameter": 0.35, "slope_cm-1_per_GPa": 4.5, "kinetic_energy_and_motion": "F 56%, Sc 38%; stretches Sc–F"}], "bulk_modulus_GPa": 43, "percent_change_of_axes_for_1_percent_of_volume": {"a": 0.04, "c": 0.91}}, "ground_state": {"method": "r²SCAN", "program": "dft", "energy_above_hull_meV_per_atom": 49, "magnetic_order": "none"}, "notes_on_the_results": {"notes": ["A separate calculation of its harmonic spectrum, by frozen waves, found no imaginary mode at its own wavevectors."]}, "run_times": {"this_property": ["r²SCAN relaxation in a fixed cell, 5 runs (18 atoms, 196 k-points): from 9 s (1 step) to 17 s (4 steps) on 16 vCPUs (AMD EPYC), summing to 54 s.", "r²SCAN DFPT Γ-point phonons with their ground state, 3 runs (18 atoms, 48 k-points): 17 to 33 s each on 16 vCPUs, summing to 83 s.", "Together these used 37 vCPU-minutes."]}}